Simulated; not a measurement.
{"step": "Ir(cod)(Cp)* → Ir(Cp)* + cod*", "covered_by": "H*, 10 in the cell, or 5.5 a nm²", "abbreviations": {"cod": "1,5-cyclooctadiene, C8H12", "Cp": "cyclopentadienyl, C5H5"}, "face": "Ir(211)", "about": "Part of a network of reactions for the thermal atomic layer deposition of Ir on itself. The slab was cut from the crystal at rev-vdW-DF2's lattice (a = 3.859 Å), and is 8.5 Å thick, with its lowest 50% of atoms held. It has (111) terraces three atoms wide, between (100) steps. In rev-vdW-DF2's tests of this slab with Cl, CO and an adatom, a finer k-mesh than the energies' moved an energy of adsorption by up to 0.008 eV (0.4%), a wider cell (where the site was the same) by 0.009 eV (0.5%), and more held layers by 0.02 eV (1.2%), where the percentages are of those energies' mean size.", "method": "Plane-wave PAW DFT in our DFT code. rev-vdW-DF2 made the structures and vibrations, from starts that learned potentials proposed, and r²SCAN+rVV10, optB88-vdW and RPBE are single points on those structures. optB88-vdW is close kin to rev-vdW-DF2, so their agreement shows little. RPBE has no dispersion, so it binds large fragments too weakly, to the slab and to each other. A star marks what is adsorbed. Energies are electronic, with no zero-point energy unless they say so. PET-MAD ran with D3 dispersion. The slab is Ir120, with its lowest 60 atoms held, in a cell of 1.82 nm² by 27.5 Å, with a dipole correction. Its k-mesh is 2×2 shifted for structures and 2×2 shifted for energies, which are extrapolated from a Gaussian smearing of 0.2 eV. Each energy had a search for lower electronic states. rev-vdW-DF2's also tested for a magnet, and the other methods have spin only where it found one. In a bond or a structure the slab's atoms are marked (s) and the layer's (l), and z is from the slab's highest atom under the layer alone. Atoms count as bonded within 1.22 times the sum of their covalent radii plus 0.1 Å, and hollows of different stacking aren't told apart. Wavenumbers are with the slab held still, so by the reduced mass the stretch of a bond to one of its atoms is too low, by up to about half where that atom is much the lighter. The layer is held still too, so the stretch of a heavy atom's bond to one of its light atoms can be several times too low. The layer's copies are spectators, and whatever the equation names is added to them. Every structure has that same count, which stay whole on the slab but are arranged anew, and its energy is taken against the layer alone, as its own search arranged it, which needn't be the lowest way. What is added can squeeze the spectators into the rest of a small cell, which can cost more than on a wide face at this coverage. Only a metal atom that is added, bare or in a complex, may bond to spectators, and not if one of its ligands is their like. Any other bond to one counts as another species, and so as another step. Whether such a layer would form, or last at a process's temperature, isn't tested here. Each reactant and product is at its lowest found, in a cell of its own with the whole layer. But Ir(cod)(Cp)* was sought by landing the free molecule, so a lower form may lie behind a barrier. A path may pass through such a form, and the values still count from the given one.", "the_layer_alone_in_rev-vdW-DF2": {"copies_by_their_bonds": {"H to 2 Ir": 10}}, "search": "The learned potential PET-MAD began 32 scans, and refined the lowest. Another search began from a low pose of Ir(cod)(Cp)* that DFT had relaxed. DFT tried only the lowest few paths, and a lower one may exist. Moves between sites, of the spectators too, are taken to be faster than the step.", "known_errors": ["Against 15 barriers of small molecules on Ru, Rh, Ir and NiAl, derived from measurements (three are those of functionals that match molecular beams, one of them RPBE), the mean absolute error was 0.41 eV (46% of the mean size) in rev-vdW-DF2, 0.50 (55%) in r²SCAN+rVV10, 0.35 (39%) in optB88-vdW and 0.16 (18%) in RPBE. On average rev-vdW-DF2 put the 7 from the gas 0.56 eV (77%) too low, the 5 splittings on the surface 0.29 eV (31%) too low and the 3 recombinations 0.28 eV (22%) too high. In rev-vdW-DF2, 29 differences between them of over 0.2 eV (0.87 on average) were 58% off, and 86% had the right sign. So rev-vdW-DF2 missed our pass mark (0.2 eV and 25%, with differences under 50% off and 85% right in sign). RPBE met it. Trends between faces are barely tested. No measured case had a halogen, a precursor or a large ligand, or was on Mo or a silicide.", "In all 26 whole reactions that were checked against tabulated enthalpies (of metal halides, carbonyls and RuO₄), all four methods put the way from the gaseous precursor to the film too far uphill, by a mean 1.6 to 1.9 eV a molecule (47% to 57% of the mean size). Their spread doesn't show this error, and how it's shared among the steps is unknown.", "That check is of clean faces. Among spectators only two values were checked, water's binding among O on Ru and CO's barrier to burning among O on Rh (with 0.44 of a layer, against the measured 0.5), and the mean absolute error was 0.18 eV (20% of the mean size) in rev-vdW-DF2, 0.33 (37%) in r²SCAN+rVV10, 0.18 (21%) in optB88-vdW and 0.27 (30%) in RPBE. These are too few for a pass.", "A lower arrangement may exist. A fragment that is no step's reactant has seldom had such a start.", "Of 161 random states and tops on covered faces, a search twice as long from another seed found one lower by over 0.1 eV for 29 (18%), by 1.12 eV at most, and only a higher one for 25. It found one for 1 of the 2 that had none.", "In 14 random cases with no spin in the narrower cells, VASP's r²SCAN+rVV10 gave the saddles' heights over their two ends within 0.008 eV of this program's on average (1.0% of their mean size), and 0.04 eV at worst."], "outcome": "The top is a saddle that was converged on DFT's forces, with a negative curvature along its mode. DFT relaxations from its two sides gave the structures before and after it. Those could stop at 0.05 eV/Å, so either may be a shelf and no true minimum. It's the highest point of a path of several stages, not all of which DFT followed.", "top_above_the_reactants_eV": {"covered": {"r²SCAN+rVV10": 2.52, "optB88-vdW": 1.83, "RPBE": 0.64}, "clean": {"rev-vdW-DF2": 0.48, "r²SCAN+rVV10": 0.44, "optB88-vdW": 0.54, "RPBE": 0.25}}, "top_above_the_free_molecule_eV": {"covered": {"r²SCAN+rVV10": -0.89, "optB88-vdW": -0.95, "RPBE": 0.75, "signs": "differ, but only by RPBE's"}, "clean": {"rev-vdW-DF2": -3.76, "r²SCAN+rVV10": -4.5, "optB88-vdW": -3.51, "RPBE": -0.61}}, "rise_of_the_top_from_the_clean_face_eV": {"r²SCAN+rVV10": 3.61, "optB88-vdW": 2.57, "RPBE": 1.36, "signs": "agree"}, "entrance": "PET-MAD pressed the molecule through the layer onto the slab and lifted it off in several ways, and DFT relaxed only the highest point of the lowest one or two, with the height of its centre held and springs that keep its bonds from stretching far, which can raise it. A point whose layer then moved by over 0.8 Å is passed over, so the easiest way in may be lower. It lay 2.1 Å from the slab, and at -1.06 eV against the free molecule in rev-vdW-DF2. So no clear barrier over the gas was seen, but the potential may hide one further in. In rev-vdW-DF2 it takes 1.6 eV/Å to hold it there, so it's on a steep slope, and the top lies elsewhere. The layer moved by up to 0.3 Å in that relaxation, so a point further in may lie higher.", "rates": {"about": "By transition-state theory, at kT/h over the highest in free energy of the top and the two sides, with no tunnelling, diffusion or count of equivalent paths. Where two fragments meet, a constant is per site, and is to be multiplied by both coverages. The adsorbate's atoms vibrate harmonically on a rigid slab, with imaginary modes and those under 50 cm⁻¹ raised to that, which understates the entropy of what is loosely bound. They leave out the layer's own vibrations and the entropy of its arrangements. The products apart have no energy here, so no rise to them is counted.", "°C": [200, 300, 400], "forward": {"rev-vdW-DF2_zero_point_change_to_the_top_eV": -0.05, "rev-vdW-DF2_prefactor_over_the_top_at_300_°C_per_s": "1.4e+16", "log10_rate_constant_per_s": {"rev-vdW-DF2": [-7.1, -2.9, 0.1], "r²SCAN+rVV10": [-10.3, -5.5, -2.2], "optB88-vdW": [-3.0, 0.5, 3.0], "RPBE": [9.7, 11.0, 11.9], "range": [20.0, 16.5, 14.1], "range_without_RPBE": [7.3, 6.0, 5.2]}}, "from_the_gas": {"about": "Of an ideal gas that is trapped at every collision, and then either leaves or takes this step, on 15 sites a nm². It assumes a free way to where the path begins, which may be a ready hole in the layer, so the real chance may be orders of magnitude lower.", "collisions_per_site_and_s_at_10_Pa": [4200.0, 3800.0, 3500.0], "log10_chance_per_collision_if_the_way_in_is_free": {"rev-vdW-DF2": [0.0, 0.0, 0.0], "r²SCAN+rVV10": [0.0, 0.0, 0.0], "optB88-vdW": [0.0, 0.0, 0.0], "RPBE": [-11.6, -10.1, -8.9], "range": [11.6, 10.1, 8.9], "range_without_RPBE": [0.0, 0.0, 0.0]}}}, "in_rev-vdW-DF2": {"apart": {"Ir(cod)(Cp)*": "Ir to 2 Ir; C to 1 Ir (×4); Ir to a spectator's H"}, "along_the_path": {"before": {"eV_against_the_top_on_the_structures_mesh": -0.71, "parting_Ir1–C12_Å": 2.2, "bonded": "Ir to 2 Ir"}, "top": {"eV_against_the_top_on_the_structures_mesh": 0.0, "parting_Ir1–C12_Å": 3.22, "bonded": "Ir to 2 Ir"}, "after": {"eV_against_the_top_on_the_structures_mesh": -2.0, "parting_Ir1–C12_Å": 5.1, "bonded": "Ir to 5 Ir"}}, "at_the_top": {"bonds_to_the_slab_Å": {"Ir1–Ir(s)": [2.54, 2.55]}, "own_bonds_Å": {"C2–C4": 1.34, "C4–C6": 1.51, "C6–C9": 1.54, "C9–C12": 1.5, "C12–C14": 1.35, "C14–C16": 1.5, "C2–C19": 1.5, "C16–C19": 1.54, "Ir1–C22": 2.24, "Ir1–C24": 2.25, "C22–C24": 1.44, "Ir1–C26": 2.16, "C24–C26": 1.43, "Ir1–C28": 2.1, "C26–C28": 1.46, "Ir1–C30": 2.2, "C22–C30": 1.43, "C28–C30": 1.45}, "bader_charge_e": 0.49, "bader_charges_e": {"Ir1": 0.32, "C2": -0.04, "C4": -0.05, "C6": 0.06, "C9": 0.05, "C12": -0.05, "C14": -0.06, "C16": 0.05, "C19": 0.04, "C22": -0.08, "C24": -0.08, "C26": -0.06, "C28": -0.07, "C30": -0.07}, "work_function_eV": {"the_layer_alone": 5.71, "with_it": 4.62}, "wavenumbers_cm-1": "61i 29 35 44 48 56 57 68 78 92 101 120 136 231 236 276 304 307 334 341 402 446 505 540 558 620 657 698 708 770 793 800 806 809 810 831 866 876 888 895 902 948 969 978 983 989 991 1001 1033 1047 1054 1087 1092 1138 1168 1201 1231 1239 1248 1262 1304 1307 1315 1335 1337 1349 1373 1380 1392 1398 1400 1411 1424 1462 1614 1664 2833 2894 2898 2910 2915 2918 2959 2968 3002 3011 3012 3032 3099 3130 3136 3147 3152", "to_the_nearest_spectators_Å": ["H29–H(l) 2.41", "H17–H(l) 2.76", "Ir1–H(l) 2.96"]}}, "notes": ["On the clean face, the Ir–C distance is already 2.70 Å in the minimum before the saddle, which is past what counts as a bond.", "The two faces' tops are bound in unlike ways, so their difference includes a change of path.", "In RPBE the reactant lies above the free molecule at this structure, so barriers and rates from that state mean little there."], "doubts": ["Some of these results are doubtful; see the notes after them."], "notes_on_the_results": {"doubts": ["Ir(cod)(Cp)* has a ring that lies on the surface, and holds its Ir by only one carbon, so it's well on the way to splitting.", "Ir(cod)(Cp)* on the clean face has a ring that lies on the slab, and holds its Ir by only one carbon, so it's well on the way to splitting."]}, "run_times": ["a search for a fragment's layers with the learned potential PET-MAD (163 atoms): 3,599 s on 16 vCPUs (AMD EPYC).", "anneals by molecular dynamics, and relaxations with a learned potential, and not DFT (130 atoms): 64 s on one shared H100.", "relaxations with a learned potential, and not DFT (130 atoms): 1 s on one shared H100.", "rev-vdW-DF2 relaxation of a slab in our DFT code, 4 runs (130 atoms): 131 to 173 s each on 16 vCPUs (AMD EPYC).", "rev-vdW-DF2 single point on a slab in our DFT code, with a search for lower electronic states, 4 runs (130 to 161 atoms): 123 to 948 s each on 16 vCPUs (AMD EPYC, Intel Xeon).", "a search for a fragment's poses with the learned potential PET-MAD (151 atoms): 768 s on 16 vCPUs (AMD EPYC).", "a search for a step's saddles with the learned potential PET-MAD, 3 runs (151 to 161 atoms): 3,730 to 7,582 s each on 16 vCPUs (AMD EPYC 9755, Intel Xeon).", "a search for a fragment's poses among spectators with the learned potential PET-MAD (161 atoms): 1,756 s on 16 vCPUs (Intel Xeon).", "rev-vdW-DF2 search for a saddle and its ends in our DFT code, with the learned potential PET-MAD choosing the steps, 2 runs (161 atoms): 6,654 to 12,245 s each on 16 vCPUs (AMD EPYC, AMD EPYC 9755).", "r²SCAN+rVV10 single point on a slab in our DFT code, with a search for lower electronic states, 2 runs (130 to 161 atoms): 235 to 661 s each on 16 vCPUs (AMD EPYC).", "optB88-vdW single point on a slab in our DFT code, with a search for lower electronic states, 2 runs (130 to 161 atoms): 80 to 122 s each on 16 vCPUs (AMD EPYC).", "RPBE single point on a slab in our DFT code, with a search for lower electronic states, 2 runs (130 to 161 atoms): 65 to 105 s each on 16 vCPUs (AMD EPYC).", "rev-vdW-DF2 force constants of an adsorbate by finite differences in our DFT code, 6 runs (161 atoms): 1,332 to 2,929 s each on 16 vCPUs (AMD EPYC, Intel Xeon)."]}